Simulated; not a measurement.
{"material": "amorphous Si₈₃La₁₇ oxynitride with 66% N", "family": "silicate glasses and oxynitrides", "design": {"base": "Si", "second": "La", "second_percent": 17, "third": null, "third_percent": 0, "fourth": null, "fourth_percent": 0, "nitrogen": 66}, "nominal_atomic_percent": {"La": 6.97, "N": 38.95, "O": 20.06, "Si": 34.02}, "method": "One cell of this glass, which learned potentials quenched from the melt and DFT then relaxed. One cell's values scatter about the glass's. Springs kept the hot anions from pairing. So fast a quench leaves more disorder than a real glass has, and the composition may really crystallise or unmix. VASP then calculated the cells in r²SCAN+rVV10 at one k-point, without spin. A cell counts as relaxed if no force is over 0.15 eV/Å. A learned potential proposes how the ions follow a strain or a field, and directions in which it slides are pinned. That can leave one cell's modulus a fifth too high. The moduli are Voigt's averages, an upper bound. Neighbours are counted within 1.32 times the cation's usual distance to its three nearest anions, and their means are over the cations. The mean bond length averages each kind of bond's median. The formation energy is from the elements' crystals and molecules, whose runs had their own cutoff and k-meshes, with no correction. The electrons' responses are plain r²SCAN's. The spectrum is of independent electrons on a finer mesh, with the empty bands raised by HSE06's shift. Tauc's line is fitted where α is 30,000 to 200,000 per cm, and no gap is given where it ends well below the cells' lowest transitions. The index is at 633 nm, from ε∞ in a finite field, with that spectrum's dispersion.", "check_against_measurements": {"summary": "Against measurements on dense films and bulk glasses of oxides and oxynitrides, this method's mean error, and its root-mean-square error in a change, were: density 1% low and 5% (45 cases); Young's modulus 18% low and 21% (29 cases); index 1% high and 3% (34 cases); dielectric constant κ 3% low and 37% (76 cases); Tauc gap 13% low and 23% (31 cases, and 1 with no value). Over amorphous materials of all sorts, they were 1% high and 2% for 50 bond lengths, and 1% high and 13% for 53 coordination numbers. No formation energy or thermal conductivity was compared.", "properties": {"density": {"bar": "met", "least_change_taken_as_resolved": "12%"}, "Young's modulus": {"bar": "missed, with an error in a change of 21% (23% among films), against a bar of 11% and 64% for predicting no change", "least_change_taken_as_resolved": "26%"}, "refractive index": {"bar": "missed, with an error in a change of 4.1% among films, against a bar of 3.5% and 19% for predicting no change", "least_change_taken_as_resolved": "7%"}, "dielectric constant κ": {"bar": "missed, with an error in a change of 37% (45% among films), against a bar of 15% and 90% for predicting no change", "least_change_taken_as_resolved": "57%"}, "Tauc gap": {"bar": "missed, with an error in a change of 23%, against a bar of 9% and 39% for predicting no change", "least_change_taken_as_resolved": "26%"}, "mean bond length": {"bar": "missed, with an error in a change of 2.7% among films, against a bar of 2% and 22% for predicting no change", "least_change_taken_as_resolved": "4%"}, "mean coordination number": {"bar": "missed, with an error in a change of 13% (15% among films), against a bar of 10% and 69% for predicting no change", "least_change_taken_as_resolved": "17%"}}}, "atoms_in_the_cell": {"La": 7, "N": 39, "O": 20, "Si": 34}, "density_g_per_cm3": 3.624, "youngs_modulus_gpa": 132.248, "mean_coordination": 4.439, "mean_bond_length_angstrom": 1.937, "formation_energy_ev_per_atom": -1.769, "static_dielectric_constant": 10.059, "refractive_index": 1.958, "tauc_gap_ev": 4.437, "bulk_modulus_gpa": 92.066, "shear_modulus_gpa": 52.455, "electronic_dielectric_constant": 3.724, "hse06_gap_between_levels_at_gamma_ev": 3.196, "failures": [], "structure_from_the_learned_potential": {"cubic_cell_side_angstrom": 10.878, "positions_angstrom": {"La": [[3.44, 10.623, 10.107], [3.229, 1.413, 5.032], [2.556, 5.706, 8.48], [0.655, 6.998, 3.276], [6.218, 5.511, 0.791], [6.73, 10.861, 3.199], [10.179, 1.539, 3.97]], "N": [[10.876, 8.141, 10.548], [3.852, 3.733, 1.078], [5.398, 2.103, 3.186], [10.081, 7.713, 5.894], [4.79, 4.772, 3.397], [10.13, 1.165, 6.409], [9.064, 6.075, 4.018], [9.003, 2.457, 10.605], [4.527, 5.875, 6.977], [3.901, 8.651, 8.53], [2.635, 1.971, 9.727], [7.85, 1.204, 8.176], [3.625, 1.23, 1.14], [4.009, 9.986, 5.628], [6.578, 6.815, 2.799], [1.742, 4.846, 2.557], [4.944, 0.341, 7.887], [7.425, 3.964, 4.539], [0.908, 3.105, 0.514], [8.604, 7.861, 8.13], [9.165, 10.41, 10.259], [8.222, 7.781, 0.098], [1.998, 8.641, 4.226], [8.389, 9.883, 6.542], [5.953, 8.526, 6.887], [6.885, 9.688, 9.178], [9.009, 5.78, 9.731], [6.947, 6.399, 5.602], [10.187, 3.77, 3.407], [1.968, 1.047, 7.227], [3.919, 6.608, 2.072], [9.139, 5.078, 6.777], [0.066, 9.612, 8.052], [0.237, 9.238, 2.25], [7.92, 4.221, 1.802], [0.683, 5.476, 5.146], [4.554, 7.415, 4.736], [3.608, 3.498, 7.672], [10.657, 1.353, 9.07]], "O": [[1.716, 5.559, 10.679], [0.07, 6.585, 8.069], [4.949, 8.43, 0.22], [1.473, 0.446, 3.707], [6.33, 6.934, 9.298], [2.545, 8.66, 0.847], [10.356, 9.941, 4.563], [4.962, 3.283, 5.504], [4.138, 6.25, 9.993], [6.979, 10.139, 1.059], [7.807, 1.085, 5.114], [6.308, 2.439, 0.645], [1.039, 10.328, 10.613], [6.553, 4.16, 7.218], [4.305, 9.192, 2.814], [10.471, 5.869, 1.175], [8.308, 1.498, 2.262], [10.809, 4.032, 8.924], [8.073, 8.609, 4.185], [1.568, 2.888, 4.552]], "Si": [[6.454, 0.31, 8.494], [9.777, 6.884, 0.062], [10.684, 2.782, 10.065], [4.582, 9.584, 7.192], [3.955, 8.211, 1.525], [4.873, 2.306, 1.572], [7.796, 9.493, 10.749], [5.784, 3.495, 4.09], [9.897, 5.257, 8.339], [4.892, 4.238, 6.89], [3.459, 4.907, 2.265], [8.526, 0.738, 6.521], [7.923, 7.058, 9.426], [3.649, 8.836, 4.441], [4.795, 7.646, 9.571], [5.051, 6.481, 3.427], [2.811, 2.159, 8.134], [7.951, 2.637, 1.15], [0.946, 9.824, 3.676], [7.421, 8.944, 7.594], [2.669, 2.527, 0.412], [0.949, 4.8, 0.952], [5.445, 7.025, 6.175], [0.35, 0.663, 7.561], [10.632, 9.702, 9.733], [9.018, 1.101, 9.531], [0.959, 9.045, 0.809], [7.529, 4.822, 6.09], [7.612, 7.0, 4.099], [8.653, 4.46, 3.328], [10.011, 5.987, 5.539], [9.216, 9.055, 5.28], [0.823, 4.186, 4.039], [10.269, 8.064, 7.567]]}}, "structure_relaxed_by_dft": {"cubic_cell_side_angstrom": 10.857, "positions_angstrom": {"La": [[3.399, 10.571, 10.064], [3.223, 1.416, 5.012], [2.526, 5.665, 8.48], [0.775, 6.982, 3.27], [6.197, 5.49, 0.762], [6.725, 10.822, 3.204], [10.148, 1.552, 3.981]], "N": [[10.841, 8.132, 10.534], [3.862, 3.717, 1.067], [5.385, 2.084, 3.17], [10.063, 7.711, 5.886], [4.808, 4.755, 3.371], [10.106, 1.176, 6.412], [9.057, 6.075, 3.994], [9.002, 2.462, 10.585], [4.511, 5.857, 6.969], [3.874, 8.63, 8.505], [2.598, 1.985, 9.694], [7.823, 1.201, 8.168], [3.635, 1.216, 1.095], [4.046, 10.001, 5.595], [6.566, 6.823, 2.78], [1.754, 4.798, 2.567], [4.906, 0.354, 7.889], [7.423, 3.949, 4.525], [0.917, 3.095, 0.518], [8.583, 7.847, 8.118], [9.123, 10.398, 10.24], [8.192, 7.766, 0.098], [2.015, 8.679, 4.223], [8.381, 9.869, 6.54], [5.934, 8.516, 6.872], [6.839, 9.669, 9.17], [8.993, 5.756, 9.713], [6.932, 6.386, 5.582], [10.179, 3.767, 3.379], [1.981, 0.999, 7.211], [3.889, 6.603, 2.094], [9.131, 5.066, 6.753], [0.079, 9.593, 8.052], [0.204, 9.187, 2.269], [7.9, 4.227, 1.793], [0.693, 5.472, 5.134], [4.537, 7.399, 4.735], [3.589, 3.477, 7.63], [10.645, 1.337, 9.052]], "O": [[1.728, 5.557, 10.702], [0.073, 6.567, 8.058], [4.918, 8.399, 0.204], [1.458, 0.473, 3.648], [6.313, 6.908, 9.271], [2.519, 8.642, 0.871], [10.343, 9.951, 4.566], [4.963, 3.267, 5.486], [4.128, 6.22, 9.977], [6.929, 10.128, 1.058], [7.782, 1.075, 5.104], [6.319, 2.427, 0.627], [1.012, 10.33, 10.639], [6.54, 4.156, 7.211], [4.319, 9.18, 2.803], [10.448, 5.853, 1.184], [8.306, 1.509, 2.268], [10.826, 4.026, 8.901], [8.057, 8.613, 4.176], [1.539, 2.877, 4.601]], "Si": [[6.416, 0.331, 8.52], [9.747, 6.871, 0.071], [10.692, 2.762, 10.039], [4.566, 9.585, 7.18], [3.942, 8.195, 1.521], [4.88, 2.286, 1.548], [7.754, 9.479, 10.725], [5.791, 3.475, 4.07], [9.882, 5.236, 8.319], [4.882, 4.221, 6.871], [3.466, 4.887, 2.253], [8.5, 0.746, 6.522], [7.909, 7.033, 9.408], [3.667, 8.841, 4.429], [4.779, 7.621, 9.532], [5.051, 6.467, 3.427], [2.812, 2.13, 8.107], [7.956, 2.644, 1.143], [0.932, 9.826, 3.658], [7.4, 8.937, 7.585], [2.67, 2.517, 0.4], [0.942, 4.78, 0.976], [5.434, 7.01, 6.168], [0.356, 0.636, 7.543], [10.598, 9.708, 9.728], [8.997, 1.107, 9.506], [0.929, 9.024, 0.823], [7.52, 4.809, 6.074], [7.605, 6.996, 4.079], [8.647, 4.462, 3.315], [9.999, 5.99, 5.513], [9.205, 9.054, 5.276], [0.821, 4.177, 4.039], [10.243, 8.052, 7.562]]}}, "run_times": ["melt and quench on the learned potential PET-MAD-S 1.6 (with VASP's single points, to correct its pressure), 6 runs (100 atoms): 5,466 to 6,110 s each on 4 vCPUs (AMD EPYC, Intel Xeon).", "r²SCAN+rVV10 relaxation in VASP, 6 runs (100 atoms): 366 to 1,448 s each on 16 vCPUs (AMD EPYC, Intel Xeon).", "r²SCAN response to a field in VASP, 4 runs (100 atoms): 1,220 to 3,345 s each on 16 vCPUs (AMD EPYC, Intel Xeon).", "r²SCAN+rVV10 force constants in VASP, 4 runs (100 atoms): 576 to 861 s each on 16 vCPUs (AMD EPYC, Intel Xeon).", "r²SCAN+rVV10 elastic constants in VASP, 6 runs (100 atoms): 961 to 1,988 s each on 16 vCPUs (AMD EPYC, Intel Xeon).", "HSE06 levels in VASP, 4 runs (100 atoms): 222 to 311 s each on 16 vCPUs (AMD EPYC).", "r²SCAN optical spectrum in VASP, 4 runs (100 atoms): 490 to 1,021 s each on 16 vCPUs (AMD EPYC, Intel Xeon)."]}